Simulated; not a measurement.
{"formula": "CdS", "space_group": "Fm-3m", "property": "point defect", "of": {"defect": "Ho on Cd's site"}, "method": {"name": "r²SCAN supercell at one k-point, searched from several starting structures in PBEsol, corrected for its size, and set against HSE06's band edges, with the 4f electrons of Ho held in the core, as many as Ho³⁺ has", "program": "VASP 6.6.1, with our DFT code for the band edges and the permittivity, and pydefect 0.10.1 for the correction", "known_error": "This sort of defect wasn't checked systematically, but donors' levels deeper than 0.1 eV were 0.4 eV from measured ones on average, and anion vacancies' 0.6 eV; any level at which the 4f shell of Ho gains or loses an electron is missing, and so is any charge that needs one; formation energies were 0.5 eV off for Schottky and Frenkel pairs, nearly all in halides, and a like calculation of neutral oxygen vacancies was 0.8 eV off."}, "notes": ["Charges from +1 to −1 were calculated, in a supercell of 54 atoms whose images lie 11.6 Å apart. There, at one mean-value k-point, away from Γ, VASP relaxed nine defect structures with PBEsol, and then, with r²SCAN, the best at each charge that the defect held. A relaxation stops, often at its first step in the second functional, once it is predicted to gain under 4 meV more in the first or 8 meV in the second, and that gain is counted. One that runs out of steps may have up to 50 meV left. The size correction (after Kumagai and Oba) uses a static permittivity of 29.", "Only the nearest neighbours are listed, so longer bonds may be left out.", "The remaining notes are on the crystal's structure and ground state.", "A real form can lie above another if it is made at high pressure or temperature. DFT can also misrank two forms, as r²SCAN puts rutile above anatase, and hcp Co above bcc."], "caution": "Some of these results are doubtful; see the notes after them.", "structure": {"cell": {"a": 5.453}, "sites": [["Cd", "4a", 0, 0, 0], ["S", "4b", 0.5, 0.5, 0.5]], "relaxed_in": "r²SCAN", "starting_structure": "a calculated one from the Materials Project"}, "values": {"host_band_gap_eV": 1.24, "stable_charges": [1, 0], "transition_levels": [{"charges": "+1/0", "above_valence_band_eV": 1.23, "below_conduction_band_eV": 0.0, "kind": "shallow donor"}], "formation_energy_with_fermi_level_at_valence_band_top_eV": {"+1": -1.55, "0": -0.31}, "formation_energy_with_fermi_level_in_mid_gap_eV": -0.93, "growth_for_these_energies": {"favours_the_defect": "most", "chemical_potentials_from_elements_at_0_K_eV": {"Ho": -3.95, "Cd": 0.0}, "in_equilibrium_with": ["elemental Cd", "solid Ho₂CdS₄ from the Materials Project"]}}, "ground_state": {"method": "r²SCAN", "program": "our DFT code", "energy_above_hull_meV_per_atom": 80, "magnetic_order": "none"}, "notes_on_the_results": {"notes": ["Its formation energy is below zero at every Fermi level, so either the crystal takes up this defect in bulk, or a competing phase that would limit it isn't listed.", "Aligned by the mean electrostatic potential, HSE06's valence-band top lies 0.37 eV below r²SCAN's, and its conduction-band bottom 0.14 eV above r²SCAN's, whose gap is 0.72 eV with the supercell's settings. Unless it is said below, a deep level stays put while those edges move, so its depth changes by that edge's shift.", "The level (+1/0) is shallow: no deeper state of its electron was found by a search that began in PBEsol, and a hydrogen-like model with a calculated band mass of 0.23 free-electron masses binds it by under 0.01 eV.", "At a charge of +1, it has 6 S at 2.73 Å, where Cd had 6 S at 2.73 Å.", "The 4f electrons of Ho are held in the core, so any band edge, level or trapping that they would bring is left out. At a charge of −1 the extra electrons spread widely from each of the search's usual starting structures that settled in PBEsol, whose conduction band lies too low. So three distorted starting structures were relaxed again at a k-point where that band lies 0.35 eV higher. None gave a settled structure with those electrons localised in the gap. A DX centre isn't ruled out.", "The remaining notes are on the crystal's structure and ground state.", "The crystal lies 80 meV per atom above another structure of this formula, a measured one (COD 1011054) in space group P6_3mc.", "At its size, the gap in r²SCAN is typically 20 to 40% too narrow, by our tests, and can be under half the real one."]}, "run_times": {"this_property": ["Our DFT code, r²SCAN single point (2 atoms, 6×6×6 k-mesh): 4 s on 4 vCPUs (Intel Xeon Platinum 8259CL).", "Our DFT code, HSE06 single point with band energies (2 atoms, 7×7×7 k-mesh, bands at 3 k-points): 32 s on 16 vCPUs (AMD EPYC).", "Our DFT code, r²SCAN single point with band energies (2 atoms, 432 k-points, bands at 4 k-points): 4 s on 4 vCPUs (AMD EPYC).", "Our DFT code, r²SCAN DFPT Γ-point phonons, permittivity and Born charges with their ground state (2 atoms, 7×7×7 k-mesh, further k-points of its own for the field's response): 11 s on 4 vCPUs (AMD EPYC).", "pydefect, finite-size charge corrections, 8 runs: 2 to 3 s each on 4 vCPUs (AMD EPYC), summing to 20 s.", "Its runs, timed or not, include those on the perfect crystal, and any on an element, but not those behind its hull of competing phases."]}}